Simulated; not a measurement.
{"formula": "Sc2O3", "space_group": "Ia-3", "property": "a dopant's or impurity's charge states, levels and formation energy", "of": {"defect": "C on Sc's site", "site": ["Sc", "24d", 0.2859, 0, 0.25]}, "series": ["Guests on Sc's site in Sc2O3 (Ia-3)", "C on Sc's site in different crystals"], "results": {"r²SCAN": {"method": {"name": "r²SCAN supercell at one k-point, searched from several starting structures in PBEsol, with more supplied afterwards, corrected for its size, and set against HSE06's band edges, with the energies of the states that are stable or nearly so from a larger supercell of 160 atoms", "program": "VASP 6.6.1 for the supercells and the alignment of the band edges, and our DFT code for the host's permittivities, gap in HSE06 and competing phases, with our own scripts for the search, the relaxations and the size correction", "known_error": "As it's run here, 16 levels of single donors were 0.12 eV from measured ones on average, or 39% of their mean depth. It gave no value for 4 more, which may be the harder ones. The tests of the method as it's run here weren't blind: the calculation, and our rules for which values count, were refined after results on those cases had been seen, though nothing was fitted to them. With earlier builds and no larger supercell, a blind test missed our pass mark on 20 donors, whose depths were 0.15 eV from measured ones on average (75% of the mean depth). Formation energies were checked only for 8 interstitial 3d metals in Si, and were 0.43 eV (16%) from measured ones on average, and mostly too low.", "formation_energies": "They are VASP's, all lowered by 0.12 eV, which is our DFT code's difference from it on single points at a charge of +1, each with its own elements. That is because VASP's PAW files here are lighter."}, "values": {"host_band_gap_in_HSE06_eV": 5.69, "stable_charges": [1, -1], "transition_levels": [{"charges": "+1/-1", "above_valence_band_eV": 3.68, "below_conduction_band_eV": 2.01}], "formation_energy_with_fermi_level_at_valence_band_top_eV": {"+1": -0.32, "0": 4.22, "-1": 7.05}, "formation_energy_with_fermi_level_in_mid_gap_eV": 2.53, "growth_for_these_energies": {"favours_the_defect": "most", "chemical_potentials_from_elements_at_0_K_eV": {"C": 0.0, "Sc": -6.52}, "in_equilibrium_with": ["elemental C", "solid Sc₂(CO₃)₃ (structure from our own calculations)"]}}, "bader_charges": {"method": "Bader's partition of r²SCAN's density in our DFT code, on VASP's structures and spins, in units of e. They are usually much smaller than formal charges.", "by_the_cell's_charge": {"+1": {"guest": 2.33, "atom_that_it_replaces": 2.09, "nearest_neighbours": [{"element": "O", "count": 3, "mean_charge": -1.33, "in_the_perfect_crystal": -1.4}]}, "−1": {"guest": 1.15, "atom_that_it_replaces": 2.09, "nearest_neighbours": [{"element": "O", "count": 2, "mean_charge": -1.34, "in_the_perfect_crystal": -1.4}]}}}, "second_code": {"method": "Our DFT code repeated the stable states in r²SCAN as single points on VASP's structures and spins, with its own PAW files and its own energies of the elements. It then searched each for a lower electronic state, with the spin free and the atoms held. The structures, the band edges, any change in a larger supercell and any hydrogen-like estimate are taken from the first calculation, so those aren't checked.", "levels_above_valence_band": {"(+1/−1)": {"VASP_eV": 3.68, "dft_eV": 3.72, "difference_as_percent_of_the_gap": 0.6}}, "formation_energy_from_the_elements_in_mid_gap": {"VASP_eV": 9.17, "dft_eV": 9.05, "difference_as_percent": -1.3}, "search_by_charge": {"+1": "It found no state more than 0.05 eV lower.", "−1": "It found no state more than 0.05 eV lower."}}, "g0w0": {"method": "Our DFT code ran G₀W₀ from r²SCAN, without spin–orbit coupling, on the host's own cell, with a k-mesh of 2×2×2, and on the defect's closed shells, with the supercell's 80 sites and one k-point. A closed shell's quasiparticle gives the level with the atoms held, and our own code corrects that for the cell's size, taking its charge as a point. VASP's energy of the relaxation that follows is added where an electron leaves, and subtracted where one arrives. A level that takes several electrons at once is the mean of its steps. These levels weren't converged in the cell's size or checked against measurements, and a d or f level can depend strongly on the functional from which G₀W₀ starts.", "host's_gap_eV": 6.34, "levels": {"(+1/−1)": {"r²SCAN's_level_as_percent_of_HSE06's_gap": 65, "G₀W₀'s_level_above_its_valence_band_eV": 4.15, "as_percent_of_its_gap": 65, "steps": [{"from_charge": 1, "to_charge": 0, "G₀W₀'s_level_with_the_atoms_held_eV": 6.17, "r²SCAN's_relaxation_energy_eV": 0.88, "change_in_a_larger_supercell_eV": 0.02}, {"from_charge": -1, "to_charge": 0, "G₀W₀'s_level_with_the_atoms_held_eV": 1.33, "r²SCAN's_relaxation_energy_eV": 1.67, "change_in_a_larger_supercell_eV": -0.01}]}}}}, "HSE06": {"method": {"name": "HSE06 supercell at one k-point, with the atoms relaxed from where r²SCAN left them after a search in PBEsol, and also from where the other hybrid did, and from the structures that were supplied afterwards, and corrected for its size, with r²SCAN's changes of energy in a larger supercell of 160 atoms", "program": "Our DFT code, after the semilocal runs in VASP 6.6.1, with our own scripts for the search, the relaxations and the size correction", "known_error": "As it's run here, 19 levels of single donors were 0.10 eV from measured ones on average, or 32% of their mean depth. It gave no value for 1 more, which may be the harder ones. The tests of the method as it's run here weren't blind: the calculation, and our rules for which values count, were refined after results on those cases had been seen, though nothing was fitted to them. With an earlier build of VASP, no larger supercell and the atoms held, a blind test missed our pass mark on 20 donors, whose depths were 0.13 eV from measured ones on average (59% of the mean depth)."}, "values": {"host_band_gap_eV": 5.71, "stable_charges": [1, -1], "transition_levels": [{"charges": "+1/-1", "above_valence_band_eV": 3.91, "below_conduction_band_eV": 1.8}]}}, "DD-RSH-CAM": {"method": {"name": "DD-RSH-CAM supercell at one k-point, with the atoms relaxed from where r²SCAN left them after a search in PBEsol, and also from where the other hybrid did, and from the structures that were supplied afterwards, and corrected for its size, with r²SCAN's changes of energy in a larger supercell of 160 atoms", "program": "Our DFT code, after the semilocal runs in VASP 6.6.1, with our own scripts for the search, the relaxations and the size correction", "known_error": "As it's run here, 20 levels of single donors were 0.15 eV from measured ones on average, or 50% of their mean depth, and mostly too deep. The tests of the method as it's run here weren't blind: the calculation, and our rules for which values count, were refined after results on those cases had been seen, though nothing was fitted to them. With an earlier build of VASP, no larger supercell and the atoms held, a blind test missed our pass mark on 17 donors, whose depths were 0.19 eV from measured ones on average (79% of the mean depth)."}, "values": {"host_band_gap_eV": 7.28, "stable_charges": [1, -1], "transition_levels": [{"charges": "+1/-1", "above_valence_band_eV": 4.83, "below_conduction_band_eV": 2.44}]}}}, "agreement": "The functionals r²SCAN, HSE06 and DD-RSH-CAM agree that this defect can turn positive (a donor level) or negative (an acceptor level), and that it is stable at a charge of +1 and −1. A level counts here however deep it is, and needn't dope the crystal. The one level that can be compared is (+1/−1): r²SCAN, HSE06 and DD-RSH-CAM put it 65%, 68% and 66% of the way up their gaps, and differ by 3% of the gap. These results aren't independent: they share the structures that were supplied, the hybrids otherwise start from r²SCAN's structures and spins, or from each other's, and try no other charge, and r²SCAN takes HSE06's band edges.", "formation_energy_from_the_elements_in_mid_gap": {"about": "The guest comes from its element at 0 K, and any atom that it replaces returns to its own, so no compound limits their chemical potentials. The Fermi level is in the middle of HSE06's gap, and each method has its own lowest charge there. The elements have r²SCAN's structures and magnetic orders in each method, but for weak moments and moves worth under 0.05 eV, and any change that r²SCAN found in a larger supercell is added in each. Unless it's noted otherwise, the r²SCAN and rev-vdW-DF2 values are VASP's, shifted by our DFT code's difference from it on single points in r²SCAN. The HSE06 value comes from the same code and supercells as its levels, with no dispersion forces. The rev-vdW-DF2 value comes from single points in VASP on r²SCAN's structures and spins, at each charge within 0.5 eV of the lowest in r²SCAN. HSE06's and rev-vdW-DF2's formation energies haven't been checked against measurements. HSE06's value rests on elemental Sc, and a hybrid is poorly suited to a metal with partly filled d bands.", "r²SCAN": {"program": "VASP, shifted towards our DFT code", "charge": 1, "energy_eV": 9.05}, "HSE06": {"program": "our DFT code", "charge": 1, "energy_eV": 8.71, "by_charge_with_fermi_level_at_valence_band_top_eV": {"+1": 5.85, "−1": 13.68}}, "rev-vdW-DF2": {"program": "VASP, shifted towards our DFT code", "charge": 1, "energy_eV": 8.69}, "agreement": {"on_the_sign": "they agree", "spread_eV": 0.36, "spread_as_percent_of_the_mean_size": 4}}, "explaining_quantities": {"about": "These are for the first supercell, and the charges that came out stable, except those whose energy is only an estimate. Each functional relaxes from the last one's structure, and stops once it's predicted to gain under 8 meV more (16 in r²SCAN, after its first step), so distances may be a few hundredths of an Å off its own minimum, or still the last one's. One k-point can split bonds that should be equal, by as much as 6% for a soft centre in a narrow gap, and so a splitting of that size doesn't show a real distortion. A guest's move off its site may be false too. Orbitals are Kohn–Sham ones at the supercell's one k-point, which misses the band edges, and count from that functional's own valence-band top with no correction for the cell's charge, so they aren't transition levels. The nearest atoms needn't all be bonded.", "host_band_edges_on_r²SCAN's_structure_with_the_mean_potentials_aligned": {"r²SCAN": {"valence_band_top_eV": 0.0, "conduction_band_bottom_eV": 4.45}, "HSE06": {"valence_band_top_eV": -0.68, "conduction_band_bottom_eV": 5.02}}, "host_static_permittivity_in_r²SCAN_principal_values": [15.6, 15.6, 15.6], "r²SCAN": {"moments_and_shares": "within VASP's atomic spheres", "nearest_atoms_of_the_replaced_atom_Å": {"O": [2.08, 2.08, 2.12, 2.12, 2.16, 2.16]}, "by_charge": {"+1": {"nearest_atoms_Å": {"O": [1.29, 1.3, 1.31, 2.99, 3.0], "Sc": [2.99]}, "guest_off_its_site_Å": 1.04, "largest_move_of_a_host_atom_Å": 0.81, "the_cell's_moment_μB": 0, "highest_filled_orbital": {"eV": 0.17, "percent_on_the_guest": 0}, "lowest_empty_orbital": {"eV": 4.54, "percent_on_the_guest": 14}}, "-1": {"nearest_atoms_Å": {"O": [1.31, 1.31, 2.74, 2.89], "Sc": [2.49, 2.55]}, "guest_off_its_site_Å": 1.58, "largest_move_of_a_host_atom_Å": 0.34, "the_cell's_moment_μB": 0, "highest_filled_orbital": {"eV": 1.1, "percent_on_the_guest": 31}, "lowest_empty_orbital": {"eV": 4.4, "percent_on_the_guest": 31}}}}, "HSE06": {"moments_and_shares": "Hirshfeld's and Voronoi's, in our DFT code", "nearest_atoms_of_the_replaced_atom_Å": {"O": [2.08, 2.08, 2.12, 2.12, 2.16, 2.16]}, "by_charge": {"+1": {"nearest_atoms_Å": {"O": [1.28, 1.3, 1.3, 3.02, 3.01], "Sc": [2.98]}, "guest_off_its_site_Å": 1.06, "largest_move_of_a_host_atom_Å": 0.82, "the_cell's_moment_μB": 0, "highest_filled_orbital": {"eV": 0.15, "percent_on_the_guest": 0}, "lowest_empty_orbital": {"eV": 5.85, "percent_on_the_guest": 7}}, "-1": {"nearest_atoms_Å": {"O": [1.29, 1.29, 2.74, 2.94], "Sc": [2.51, 2.54]}, "guest_off_its_site_Å": 1.58, "largest_move_of_a_host_atom_Å": 0.36, "the_cell's_moment_μB": 0, "highest_filled_orbital": {"eV": 1.3, "percent_on_the_guest": 42}, "lowest_empty_orbital": {"eV": 5.76, "percent_on_the_guest": 33}}}}, "DD-RSH-CAM": {"moments_and_shares": "Hirshfeld's and Voronoi's, in our DFT code", "nearest_atoms_of_the_replaced_atom_Å": {"O": [2.08, 2.08, 2.12, 2.12, 2.15, 2.15]}, "by_charge": {"+1": {"nearest_atoms_Å": {"O": [1.27, 1.28, 1.29, 3.03], "Sc": [2.97, 3.03]}, "guest_off_its_site_Å": 1.09, "largest_move_of_a_host_atom_Å": 0.83, "the_cell's_moment_μB": 0, "highest_filled_orbital": {"eV": 0.23, "percent_on_the_guest": 0}, "lowest_empty_orbital": {"eV": 7.36, "percent_on_the_guest": 4}}, "-1": {"nearest_atoms_Å": {"O": [1.29, 1.29, 2.72, 2.98], "Sc": [2.52, 2.54]}, "guest_off_its_site_Å": 1.59, "largest_move_of_a_host_atom_Å": 0.37, "the_cell's_moment_μB": 0, "highest_filled_orbital": {"eV": 1.51, "percent_on_the_guest": 45}, "lowest_empty_orbital": {"eV": 7.24, "percent_on_the_guest": 34}}}}}, "structure": {"host": {"relaxed_in": "r²SCAN", "relaxed_by": "our DFT code", "cell": {"a": 9.834}, "sites": [["Sc", "8a", 0, 0, 0], ["Sc", "24d", 0.2859, 0, 0.25], ["O", "48e", 0.0955, 0.1415, 0.6312]], "starting_structure": "a measured one from the Crystallography Open Database"}, "defect_in_r²SCAN": {"supercell_vectors_Å": [[0.0, 0.0, -9.834], [0.0, 9.834, 0.0], [9.834, 0.0, 0.0]], "the_16_nearest_atoms_from_the_guest_by_charge_Å": {"+1": [["O", 0.92, -0.65, 0.63], ["O", -0.51, -0.43, -1.12], ["O", -0.54, 1.06, 0.54], ["O", 2.09, 1.96, 0.85], ["Sc", -2.06, 0.4, 2.14], ["O", 2.14, -1.12, -1.78], ["Sc", -2.05, -2.14, -0.73], ["O", -0.58, -0.87, 3.0], ["Sc", 0.4, -2.41, 2.05], ["O", -2.94, -0.99, 0.77], ["O", 1.67, 1.83, -2.12], ["Sc", 0.58, 2.55, 2.04], ["Sc", 0.58, -1.71, -2.88], ["O", -1.07, -3.16, 0.76], ["Sc", -2.0, 2.93, -0.13], ["Sc", 2.94, -2.03, -0.22]], "-1": [["O", -0.03, -0.21, -1.29], ["O", -0.02, 1.25, 0.38], ["Sc", -1.33, 0.3, 2.09], ["Sc", -1.36, -2.06, -0.63], ["O", -2.4, -1.03, 0.83], ["O", 2.34, -0.98, 1.38], ["O", 0.05, -0.89, 3.11], ["Sc", -1.39, 0.51, -2.9], ["Sc", -1.4, 2.96, -0.08], ["O", -0.44, -3.16, 0.83], ["O", 2.7, -1.08, -1.63], ["O", -2.3, 1.86, -1.57], ["Sc", 1.13, -2.36, 2.08], ["O", -2.65, 1.7, 1.13], ["O", -2.66, -0.84, -1.87], ["O", 2.7, 1.96, 0.91]]}}}, "notes": {"on all the methods": ["Charges from +1 to −1 were calculated, in a supercell of 80 atoms whose images lie 9.8 Å apart. There, at one mean-value k-point, away from Γ, VASP relaxed 66 defect structures with PBEsol, and then, with r²SCAN, the best at each charge that the defect held. A relaxation stops, often at its first step in the second functional, once it is predicted to gain under 4 meV more in the first or 8 meV in the second (16 after its first step), and that gain is counted. One that runs out of steps may have up to 50 meV left. The size correction (after Kumagai and Oba) uses a static permittivity of 15.6. Of the structures in PBEsol, 36 began from random distortions on the reported site, at charges of +1, 0 and −1. Where PBEsol left other forms near the best there, the lowest few were relaxed in r²SCAN too. Last, five in PBEsol began from the best structure of a nearby charge. That stage found no clearly lower state that is counted. After all that, one more structure on the reported site was supplied, since other runs of ours suggested a lower state or a further stable charge. At −1 there was one that we had relaxed from HSE06's structure in a first pass. That one was relaxed in r²SCAN in the first supercell and, if it was sound there, in the larger one, which decides. That lowered r²SCAN's own state by 0.75 eV at −1. No such find was supplied at other charges, whose changes in the larger supercell stay as they were. Any other site is compared with this one as it was before those finds. Each of two sites of Sc had its own search through the charges. The numbers here are for the site Sc2, on which the defect costs least in r²SCAN, to within 0.05 eV, at a charge of −1.", "The levels on the other site are only for information, and are from r²SCAN's energies in the first supercell, counted from HSE06's valence-band top. On Sc1 it costs 0.22 eV more in mid-gap, and has (+1/−1) at 4.13 eV.", "Only the nearest neighbours are listed, so longer bonds may be left out.", "An element's sites are numbered in the order in which the structure lists them.", "Every value leaves out spin–orbit coupling, which in r²SCAN hardly changes the host's gap.", "The host was relaxed with its symmetry kept. On a coarser k-mesh that both codes took, VASP's gap with the supercell's PAW files differs from our DFT code's in HSE06 by −0.010 eV (−0.2%), and in DD-RSH-CAM by +0.015 eV (+0.2%).", "DD-RSH-CAM's share of exact exchange comes from the electronic permittivity in r²SCAN, and wasn't made self-consistent. Fitted to the screening in the random-phase approximation on r²SCAN's bands, its inverse range is 1.45 Å⁻¹.", "The search can still miss a lower structure. In 91 settled defects of a random sample, twelve further random starting structures at each charge that they held lowered the least energy at some Fermi level by over 0.1 eV in 11, in r²SCAN's first supercell. The median of those falls was 0.4 eV (17% of the gap), and the largest 1.9 eV. Counting unstable charges too, 27 of 424 states fell by over 0.1 eV. This record's values include no such further random structures.", "To scale any error here, 0.1 eV is 1.8% of this crystal's gap in HSE06. The tests and other runs of ours that the methods' notes cite mostly used earlier builds of the programs."], "on r²SCAN": ["Aligned by the mean electrostatic potential, HSE06's valence-band top lies 0.68 eV below r²SCAN's, and its conduction-band bottom 0.57 eV above r²SCAN's, whose gap is 4.45 eV with the supercell's settings. Unless it is said below, a deep level stays put while those edges move, so its depth changes by that edge's shift.", "With r²SCAN, VASP also relaxed the states that are stable or nearly so in a larger supercell, of 160 atoms whose images lie 13.9 Å apart, and corrected them likewise. That changed their energies by +0.03 eV at +1, +0.05 eV at 0 and +0.04 eV at −1. The results include those changes, while the structures are the first cell's. Any other charge takes the change of the nearest one that was repeated. Counting from the valence-band top, the first cell alone gave (+1/−1) at 3.68 eV.", "The level (+1/−1) takes more than one electron at once (negative U), and there the charge 0 lies 0.86 eV higher.", "At a charge of +1, it has 3 O at 1.30 Å, where Sc had 6 O at 2.08 to 2.16 Å (of which 3 O are now 2.99 to 3.26 Å away), and lies 1.0 Å off the site, and one O atom has moved 0.8 Å towards the defect's site. At a charge of −1, it has 2 O at 1.31 Å, where Sc had 6 O at 2.08 to 2.16 Å (of which 4 O are now 2.89 to 3.64 Å away), and lies 1.6 Å off the site.", "O₂ is taken as no richer than at 1000 K and 1 bar, and all else is at 0 K. With the Fermi level less than 0.32 eV above the valence-band top its energy is below zero, so it would form until it had pushed the Fermi level back.", "HSE06 often makes so wide a gap too narrow, by a few tenths of an eV or, in the widest, by over 2 eV, so levels may lie further from one edge or both than is given, and one just inside the true gap may be missed. The edges' error also passes into the formation energies of charged states, and of those with a shallow or localised carrier.", "The chemical potentials rest on energies at 0 K in r²SCAN, by our DFT code, of the elements, the host and any competing phases, each relaxed within its symmetry and searched for lower magnetic states in small cells. Those phases were picked from lists of known and predicted crystals by earlier calculations and learned potentials' estimates, so one may have been missed. Unmeasured cells that seem to be only the host with a little of the guest weren't counted.", "The potentials depend on a compound of which our lists have no measured structure. If it isn't really so stable, the defect would usually cost less."], "on HSE06": ["Our DFT code then relaxed the perfect cell and five of the defect's structures in HSE06, on the same lattice. The perfect cell's atoms moved by up to 0.01 Å, which gained 0.01 eV, and the defect's structures were given the same moves beforehand. The valence-band top and the gap of 5.71 eV are HSE06's by our DFT code for the crystal's own cell, whose atoms were relaxed likewise, but on a k-mesh and with its symmetry kept. That widened the gap by 0.02 eV.", "At each structure's end our DFT code searched for a lower electronic state, with the net spin free. The atoms were held in that search, so it can miss a state that is lower only once they have moved. For the states that count it found none more than 0.03 eV lower.", "At a charge of −1 the defect was also relaxed from the structure and spin that it has in DD-RSH-CAM, which gave the state that counts, whose gain on relaxing is from there. Last, this hybrid relaxed the defect straight from each supplied structure. At −1 that gave no clearly lower state that is counted.", "With r²SCAN, VASP also relaxed the states that are stable or nearly so in a larger supercell, of 160 atoms whose images lie 13.9 Å apart, and corrected them likewise. That changed their energies by +0.03 eV at +1, +0.05 eV at 0 and +0.04 eV at −1. HSE06 wasn't run in that cell, and its energies at those charges are given the same changes. Any other charge takes the change of the nearest one that was repeated.", "As the Fermi level rises through the gap, the defect's charge goes from +1 to −1. (+1/−1) lies 3.91 eV above the valence-band top and 1.80 eV below the conduction-band bottom. It takes more than one electron at once (negative U), and there the charge 0 lies 0.98 eV higher.", "Counting from the valence-band top, the study from r²SCAN's energies, in HSE06's gap of 5.69 eV on r²SCAN's structure, has (+1/−1) at 3.68 eV.", "At a charge of +1, it has 3 O at 1.29 Å, where Sc had 6 O at 2.08 to 2.15 Å (of which 3 O are now 3.01 to 3.32 Å away), and lies 1.1 Å off the site, and one O atom has moved 0.8 Å towards the defect's site. At a charge of −1, it has 2 O at 1.29 Å, where Sc had 6 O at 2.08 to 2.15 Å (of which 4 O are now 2.94 to 3.66 Å away), and lies 1.6 Å off the site.", "The defect's own relaxation in HSE06 gained 0.07 eV at +1, 0.04 eV at 0 and 0.03 eV at −1.", "HSE06 often makes so wide a gap too narrow, by a few tenths of an eV or, in the widest, by over 2 eV, so levels may lie further from one edge or both than is given, and one just inside the true gap may be missed."], "on DD-RSH-CAM": ["Our DFT code then relaxed the perfect cell and five of the defect's structures in DD-RSH-CAM, on the same lattice. The perfect cell's atoms moved by up to 0.01 Å, which gained 0.05 eV, and the defect's structures were given the same moves beforehand. The valence-band top and the gap of 7.28 eV are DD-RSH-CAM's by our DFT code for the crystal's own cell, whose atoms were relaxed likewise, but on a k-mesh and with its symmetry kept. That widened the gap by 0.05 eV. DD-RSH-CAM's share of exact exchange falls from 100% at short range to 24% at long range, which is the inverse of the crystal's electronic permittivity, and is half way between at 0.3 Å.", "At each structure's end our DFT code searched for a lower electronic state, with the net spin free. The atoms were held in that search, so it can miss a state that is lower only once they have moved. For the states that count it found none more than 0.03 eV lower.", "At a charge of −1 the defect was also relaxed from the structure and spin that it has in HSE06, which gave no clearly lower state that it holds tightly. Last, this hybrid relaxed the defect straight from each supplied structure. At −1 that gave no clearly lower state that is counted.", "With r²SCAN, VASP also relaxed the states that are stable or nearly so in a larger supercell, of 160 atoms whose images lie 13.9 Å apart, and corrected them likewise. That changed their energies by +0.03 eV at +1, +0.05 eV at 0 and +0.04 eV at −1. DD-RSH-CAM wasn't run in that cell, and its energies at those charges are given the same changes. Any other charge takes the change of the nearest one that was repeated.", "As the Fermi level rises through the gap, the defect's charge goes from +1 to −1. (+1/−1) lies 4.83 eV above the valence-band top and 2.44 eV below the conduction-band bottom. It takes more than one electron at once (negative U), and there the charge 0 lies 1.10 eV higher.", "Counting from the valence-band top, the study from r²SCAN's energies, in HSE06's gap of 5.7 eV, has (+1/−1) at 3.68 eV. That puts (+1/−1) 2.01 eV below HSE06's conduction-band bottom.", "At a charge of +1, it has 3 O at 1.28 Å, where Sc had 6 O at 2.08 to 2.15 Å (of which 3 O are now 3.03 to 3.38 Å away), and lies 1.1 Å off the site, and one O atom has moved 0.8 Å towards the defect's site. At a charge of −1, it has 2 O at 1.29 Å, where Sc had 6 O at 2.08 to 2.15 Å (of which 4 O are now 2.98 to 3.70 Å away), and lies 1.6 Å off the site.", "The defect's own relaxation in DD-RSH-CAM gained 0.18 eV at +1, 0.11 eV at 0 and 0.86 eV at −1.", "In our tests on oxides of Zn, Cd or main-group metals, DD-RSH-CAM's gap was usually wider than the measured one, in nine of them by 0.7 eV on average. So this gap may be too wide, and levels may lie nearer one edge or both than is given."]}, "run_times": ["HSE06 single point, with a search for lower states, in our DFT code (80 atoms): 1,130 s on 8 vCPUs (Intel Xeon).", "HSE06 relaxation, with a search for lower states, in our DFT code, 6 runs (80 atoms): 719 to 1,282 s each on 8 vCPUs (AMD EPYC, Intel Xeon).", "HSE06 band edges of the host in our DFT code (40 atoms): 44 s on 16 vCPUs (AMD EPYC).", "HSE06 relaxation of the host's own cell in our DFT code (40 atoms): 368 s on 8 vCPUs (Intel Xeon).", "HSE06 band edges of the host in our DFT code (40 atoms): 79 s on 8 vCPUs (AMD EPYC).", "DD-RSH-CAM single point, with a search for lower states, in our DFT code (80 atoms): 582 s on 8 vCPUs (AMD EPYC).", "DD-RSH-CAM relaxation, with a search for lower states, in our DFT code, 6 runs (80 atoms): 538 to 5,987 s each on 8 vCPUs (AMD EPYC, Intel Xeon).", "DD-RSH-CAM band edges of the host in our DFT code, 2 runs (40 atoms): 67 to 193 s each on 16 vCPUs (AMD EPYC, Intel Xeon).", "DD-RSH-CAM relaxation of the host's own cell in our DFT code (40 atoms): 847 s on 8 vCPUs (Intel Xeon).", "HSE06 single point of a reference in our DFT code, 2 runs (2 to 4 atoms): 24 to 34 s each on 8 vCPUs (AMD EPYC).", "r²SCAN single point, with a search for lower states, in our DFT code, 3 runs (80 atoms): 82 to 125 s each on 8 vCPUs (AMD EPYC, Intel Xeon).", "r²SCAN single point of a reference in our DFT code, 2 runs (2 to 4 atoms): 4 to 11 s each on 8 vCPUs (AMD EPYC).", "G₀W₀ of the host in our DFT code (40 atoms): 17 s on 16 vCPUs (AMD EPYC).", "G₀W₀ of a doped supercell in our DFT code, 2 runs (80 atoms): 57 to 64 s each on 16 vCPUs (AMD EPYC)."]}